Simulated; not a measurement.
{"formula": "KReO4", "space_group": "I4_1/a", "property": "refractive index and optical absorption", "method": {"name": "r²SCAN by independent particles, moved to HSE06's gap, without excitons, local fields, phonons or spin–orbit coupling", "program": "dft", "known_error": "In our tests on 54 crystals with direct gaps over 1.2 eV, it missed the refractive index measured below the gap by 3% on average, while Abbe numbers were about a quarter too high, and absorption near the edge was often only half the measured."}, "notes": ["If p, d or f levels of Re form a band edge, spin–orbit coupling mixes them, which can brighten a weak or forbidden transition, though not one that parity forbids.", "The onsets share the error of HSE06's gap. In our tests on 35 oxides of early transition metals to which it gave over 4 eV, HSE06's gap was always wider than the measured one, mostly an edge of absorption, by 1.0 eV on average.", "The remaining notes are on the crystal's structure and ground state.", "The gap in r²SCAN is typically 20 to 30% too narrow, by our tests."], "values": {"refractive_index_at_long_wavelengths": 1.83, "electronic_permittivity": 3.35, "refractive_index_at_589_nm": 1.87, "birefringence_at_long_wavelengths": 0.004, "birefringence_at_589_nm": 0.004, "abbe_number": 31, "onset_of_direct_absorption_at_1_per_μm_eV": 5.83, "onset_above_band_gap_eV": 0.16, "onset_of_direct_absorption_at_10_per_μm_eV": 5.91, "direct_absorption_at_589_nm_per_μm": 0, "efficiency_of_an_ideal_solar_cell_0.5_μm_thick_by_direct_absorption_percent": 0.0}, "measured": ["Measured: refractive index 1.643 (tetragonal, at 589 nm)."], "structure": {"origin_choice": 2, "cell": {"a": 5.699, "c": 12.495}, "sites": [["K", "4a", 0, 0.25, 0.125], ["Re", "4b", 0, 0.25, 0.625], ["O", "16f", 0.1244, 0.0336, 0.7039]], "relaxed_in": "r²SCAN", "starting_structure": "a measured one from the Crystallography Open Database"}, "ground_state": {"method": "r²SCAN", "program": "dft", "energy_above_hull_meV_per_atom": 0, "magnetic_order": "none"}, "notes_on_the_results": {"notes": ["Every transition is moved up by 1.08 eV, which makes the least direct gap 5.67 eV, as in HSE06. That is also its band gap.", "The transition across r²SCAN's least direct gap, at Γ, is forbidden or nearly so: its Kane energy 2|p|²/m is under 0.01 eV. The first transition at that point whose mean Kane energy is 1 eV or more lies 0.34 eV higher.", "The polarisations' onsets lie close together: their spread, from where one reaches 1 per μm to where all do, is 0.03 eV.", "Up to 13 eV, the mean ε₂, smoothed, has peaks of 10 at 6.3 eV, 4.1 at 9.3 eV, 6.7 at 10.3 eV and 3.6 at 11.9 eV.", "The remaining notes are on the crystal's structure and ground state.", "An estimate puts this formula's other structure higher. It rests on a stored DFT result in the DFT code's r²SCAN+rVV10, shifted by a fit to the scale of the DFT code's r²SCAN. Only the shift depends on a structure that a learned potential relaxed."]}, "run_times": {"this_property": ["HSE06 single point with band energies (12 atoms, 32 k-points, bands at 2 k-points): 15 s on 16 vCPUs (AMD EPYC).", "r²SCAN single point with independent-particle optics, 2 runs (12 atoms, 75 k-points): 9 s (1 k-point for the optics, 36 empty bands) and 87 s (52 empty bands) on 4 vCPUs (AMD EPYC).", "Together these used 10 vCPU-minutes."]}}